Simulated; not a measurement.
{"formula": "V4Mo3Ru", "space_group": "Pmmm", "property": "optical response and colour of a metal", "method": {"name": "r²SCAN", "program": "dft", "known_error": "In our tests on 21 metals, its reflectance near 633 nm missed the measured one by 4 percentage points in the median, but by 19 to 28 in copper, TiN and AuAl₂, and in an earlier test by 38 in VN."}, "notes": ["The spectrum is that of independent particles, without local fields or spin–orbit coupling. The free electrons' damping isn't calculated, but taken as 0.1 eV. The transitions between bands are smeared by 0.1 eV, and their lifetimes, which would smooth peaks and dips, are left out.", "A reflectance is a flat surface's at normal incidence, and the colour is that of its mirror reflection in daylight. They and ε are means over polarisations. The film is free-standing and has that mean ε, and the sunlight is AM1.5G. The sphere is far smaller than the wavelength, and a value for a range is a mean over photon energy. The dip is the lowest clear local minimum from 390 to 750 nm, and its place is only rough.", "The lowest plasmon is taken as the first energy at which ε₁ rises through zero with an ε₂ under 2, or under 5 if that zero is sharp. The strongest peak of energy loss can lie far higher. Over 8 eV ε₁ often grazes zero, so the plasmon can be many eV wide, and another zero could have counted. Its energy hasn't been tested against measurement."], "structure": {"cell": {"a": 3.037, "b": 4.297, "c": 8.611}, "sites": [["V", "1a", 0, 0, 0], ["V", "1c", 0, 0, 0.5], ["V", "2r", 0, 0.5, 0.2525], ["Mo", "1f", 0.5, 0.5, 0], ["Mo", "2s", 0.5, 0, 0.2539], ["Ru", "1h", 0.5, 0.5, 0.5]], "relaxed_in": "r²SCAN", "starting_structure": "a calculated one from the Alexandria database"}, "values": {"unscreened_plasma_energy_of_free_electrons_eV": 6.15, "least_unscreened_plasma_energy_over_polarisations_eV": 5.82, "polarisation_of_plasmon_and_onset": "none, as they are those of the mean ε", "lowest_plasmon_eV": 11.16, "interband_onset_eV": null, "reflectance_percent": {"450 nm": 57, "550 nm": 60, "633 nm": 64, "650 nm": 64}, "permittivity_at_633_nm": {"ε1": -4.3, "ε2": 34}, "dip_in_reflectance": {"wavelength_nm": 460, "reflectance_percent": 57}, "interband_ε2": {"0.5 eV": 65, "0.75 eV": 45, "1 eV": 48, "1.25 eV": 44, "1.5 eV": 36, "2 eV": 32, "3 eV": 26, "5 eV": 14}, "plasmonic_quality_−ε1/ε2_at_633_nm": 0.13, "colour_CIELAB": {"L*": 82, "a*": 2, "b*": 3, "C*": 4}, "sunlight_absorbed_by_an_opaque_piece_percent": 34, "daylight_through_a_10_nm_film_percent": 15, "width_of_hyperbolic_range_eV": 0.0, "absorption_of_a_small_sphere_in_water_um2_per_um3": {"400 to 700 nm": 9.3, "700 to 1350 nm": 3.5}, "mean_interband_ε2_from_800_to_2500_nm": 46}, "ground_state": {"method": "r²SCAN", "program": "dft", "energy_above_hull_meV_per_atom": 3, "magnetic_order": "none"}, "notes_on_the_results": {"notes": ["The free electrons' plasma energy is 6.15 eV (6.4 along a, 6.3 along b and 5.8 along c). The mean ε₁ first rises through zero at 2.44 eV, but with an ε₂ of 26 that is too damped to count as a plasmon. The lowest zero that is sharp, or has little loss, is the plasmon at 11.16 eV.", "Up to 8 eV, the mean ε₂ of the transitions between bands has a local peak of 4.4 at 7.6 eV. It is already over 1 at 0.3 eV, the lowest energy that is looked at, so no onset is given. A clear window, in which it stays under 1 just above the plasmon, is looked for only where the plasmon lies under 5 eV.", "At 633 nm, depending on the polarisation, it reflects 65% along a, 63% along b and 64% along c, a contrast of 2 points.", "The absorption of a small sphere of it in water has no strong, clear peak between 0.5 and 5 eV, but rises to 28 μm² per μm³ by 5 eV. The sphere's plasmon needs ε₁ near −3.5 and a small ε₂.", "From 2.30 eV to 3.29 eV, ε₁ is negative for one polarisation and positive for another. But to count as hyperbolic it has to be larger in size than ε₂ in both, and no such range is 0.05 eV wide. Within that stretch it comes nearest at 2.95 eV, where ε is −2.8 + 26i along a, 2.2 + 27i along b and 2.9 + 27i along c."]}, "run_times": {"this_property": ["r²SCAN single point with independent-particle optics (8 atoms, 512 k-points, 76 empty bands, k·p interpolation between the k-points): 20 min on 4 vCPUs (AMD EPYC)."]}}